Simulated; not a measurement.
{"formula": "Al0.254Pt0.746", "space_group": "Fm-3m", "property": "random alloy", "of": {"alloy": "Al1-xPtx", "x": 0.746}, "method": {"name": "r²SCAN on a special quasirandom cell of 63 atoms, at 0 K and without the entropy of mixing", "program": "The DFT code, and icet 4.0 for the arrangement", "known_error": "In our tests on six alloys of two metals, the mixing energy missed the measured or fitted one by 17 meV per atom on average, and by 48 in Cu–Au."}, "notes": ["Neither end member was found to have moments, and the cell was calculated without spin.", "The distances are means over each shared site's 12 nearest atoms.", "The formation energy is relative to fcc Pt and fcc Al.", "Our list of phases has no other structure of this formula, so none was compared."], "structure": {"cell": {"a": 3.914}, "sites": [[{"Al": 0.254, "Pt": 0.746}, "4a", 0, 0, 0]], "relaxed_in": "r²SCAN", "starting_structure": "one between the relaxed Al and Pt, both begun in the structure of Al, which is a measured one from the Crystallography Open Database"}, "values": {"mixing_energy_meV_per_atom": -614.6, "interaction_parameter_eV_per_shared_site": -3.244, "formation_energy_eV_per_atom": -0.615, "density_g_per_cm3": 16.88, "volume_Å3_per_atom": 14.99, "volume_above_vegards_law_percent": -3.0, "mean_nearest_neighbour_distances_Å": {"Al–Al": 3.0, "Al–Pt": 2.68, "Pt–Pt": 2.83}}, "ground_state": {"method": "r²SCAN", "program": "dft", "energy_above_hull_meV_per_atom": 131}, "notes_on_the_results": {"notes": ["Among measured and predicted phases the hull is of Pt3Al (P4/mbm) and Pt2Al (Pmma), and lies 746 meV per atom below the end members in this structure, from which the mixing energy is taken.", "The mixing energy takes the end members on the cell's own k-points, and would be −615.6 meV per atom with them on their usual meshes. In our tests on small cells of metals, the k-points left errors of up to 4 meV per atom in the mixing energy.", "The structure is the supercell's average, in Al's symmetry, and the atoms lie up to 0.68 Å from its sites. A learned potential took the relaxation's first steps, and DFT finished it."]}, "run_times": {"this_property": ["r²SCAN single point, 10 runs: from 1 s (1 atom, 8×8×8 k-mesh, spin-polarised) to 28 s (1 atom, 7,560 k-points) on 4 vCPUs, summing to 83 s.", "r²SCAN single point (63 atoms, 120 k-points): 26 min on 16 vCPUs (AMD EPYC).", "r²SCAN relaxation, 7 runs (1 atom): from 3 s (18×18×18 k-mesh, 3 steps) to 16 s (12×12×12 k-mesh, spin-polarised, 6 steps) on 4 vCPUs, summing to 52 s.", "r²SCAN relaxation (63 atoms, 48 k-points, 4 steps): 11 min on 16 vCPUs (AMD EPYC).", "r²SCAN single point with band energies, 2 runs (1 atom, 14×14×14 k-mesh, bands at 376 k-points): 1 to 2 s each on 4 vCPUs.", "The learned potential PET-MAD, first guess at the structure, which DFT may not use (1 atom): 11 s on 4 vCPUs (AMD EPYC).", "The learned potential PET-MAD, relaxations of the shaken end members, with the choice of their supercell (63 atoms): 74 s on 4 vCPUs (AMD EPYC).", "icet and the learned potential PET-MAD, search for a special quasirandom structure, and its relaxation to start DFT from (63 atoms): 58 s on 4 vCPUs (AMD EPYC).", "r²SCAN relaxation, unconverged (63 atoms, 48 k-points, 6 steps): 29 min on 16 vCPUs (AMD EPYC).", "Together these used 18 vCPU-hours.", "Its runs, timed or not, include those on its pure end members."]}}